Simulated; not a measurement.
{"formula": "CrSn(SO4)2", "space_group": "C2/m", "property": "effective masses", "method": {"name": "r²SCAN+U without spin–orbit coupling or phonons, as the bare bands' conductivity masses, averaged over each edge's carriers at 300 K", "program": "The DFT code and BoltzTraP2 26.3.1"}, "notes": ["A carrier's mass is the harmonic mean over directions.", "The distance to the next band is the least at one k-point, among the states within 0.1 eV of the edge.", "The masses are averaged over magnetic domains.", "Spin–orbit coupling on its heavy atoms can change the masses markedly.", "The moments are held in their order, which a real crystal may have lost at 300 K. Another order, even of nearly the same energy, can halve or double a heavy mass.", "These masses can depend strongly on the U, and with the same U two codes differed by a quarter in one of our tests. Real carriers in such a crystal may hop as small polarons, which are left out.", "The remaining notes are on the crystal's structure and ground state.", "In our tests on oxides, the gap in r²SCAN with a U missed measured ones by 0.5 eV on average, and was about as often too wide as too narrow.", "r²SCAN+U can choose the wrong magnetic order, or give one to a crystal that really has none."], "caution": "Some of these results are doubtful; see the notes after them.", "values": {"electron_mass_mₑ": 3.1, "electron_masses_by_direction_mₑ": {"along [101]": 1.5, "along b": 5.5, "at 8° from [10−1]": 9.5}, "electron_density_of_states_mass_mₑ": 5.2, "effective_density_of_conduction_states_at_300_K_per_cm3": 3e+20, "distance_to_the_next_conduction_band_of_its_spin_eV": 0.35, "hole_mass_mₑ": 13, "hole_masses_by_direction_mₑ": {"at 19° from [10−1]": 7.2, "along b": 19, "at 21° from the normal to the ab plane": 31}, "hole_density_of_states_mass_mₑ": 9.1, "effective_density_of_valence_states_at_300_K_per_cm3": 6.9e+20, "distance_to_the_next_valence_band_of_its_spin_eV": 1.22}, "structure": {"cell": {"a": 8.439, "b": 5.21, "c": 7.381, "beta": 91.99}, "sites": [["Cr", "2a", 0, 0, 0], ["Sn", "2c", 0, 0, 0.5], ["S", "4i", 0.3705, 0, 0.7748], ["O", "4i", 0.26, 0, 0.9194], ["O", "4i", 0.2975, 0, 0.59], ["O", "8j", 0.0241, 0.2663, 0.2109]], "relaxed_in": "r²SCAN+U (U = 1 eV on Cr)", "starting_structure": "a calculated one from the Alexandria database"}, "ground_state": {"method": "r²SCAN+U", "program": "dft", "energy_above_hull_meV_per_atom": 171, "magnetic_order": "antiferromagnetic"}, "notes_on_the_results": {"notes": ["The gap of these bands, 1.56 eV, is well under HSE06's, 3.16, but HSE06 can overstate the gaps of such compounds, so either may be the nearer.", "The magnetic cell is twice as large as the crystal's primitive cell. That folds the bands, so the next band can be the same one, brought from another wavevector."], "on_the_method": {"known_error": "We have no test on magnets or on bands as narrow as its electrons' and holes', whose masses depend strongly on the functional and the U, and whose real carriers often hop as small polarons."}}, "run_times": {"this_property": ["r²SCAN+U single point with band energies, 5 runs (24 atoms, 128 k-points, spin-polarised): from 32 s (bands at 63 k-points) to 68 s (bands at 301 k-points) on 16 vCPUs (AMD EPYC), summing to 4.1 min.", "BoltzTraP2, band interpolation and Boltzmann transport (24 atoms, 6 bands, 429 irreducible k-points): 7 s on 4 vCPUs (AMD EPYC).", "Together these used 66 vCPU-minutes."]}}